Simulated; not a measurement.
{"formula": "LaPt2GaSi", "space_group": "P4/nmm", "property": "plasma frequency and Fermi velocity", "method": {"name": "r²SCAN", "program": "The DFT code and BoltzTraP2 26.3.1", "known_error": "In our tests on 28 metals, its plasma frequencies missed the measured ones by 13% in the median and were mostly too high, most of all in the magnets Fe and FeSn, at 1.7 and 2.6 times the measured."}, "notes": ["BoltzTraP2 interpolated the bands from 276 irreducible k-points. The sums over the Fermi surface are at 300 K, without spin–orbit coupling. The plasma frequency is Drude's, unscreened. All electrons are taken to have one mean free path λ, which isn't calculated. Correlations that make electrons heavier are left out."], "values": {"plasma_frequency_eV": 4.28, "rms_fermi_velocity_1e5_m_per_s": 5.14, "resistivity_times_mean_free_path_1e-16_ohm_m2": 14.4, "lowest_plasma_frequency_eV": 1.96, "highest_plasma_frequency_eV": 5.06, "resistivity_times_mean_free_path_along_best_axis_1e-16_ohm_m2": 10.4, "resistivity_times_mean_free_path_along_worst_axis_1e-16_ohm_m2": 63.2}, "structure": {"origin_choice": 2, "cell": {"a": 4.333, "c": 10.081}, "sites": [["La", "2c", 0.25, 0.25, 0.259], ["Pt", "2a", 0.75, 0.25, 0], ["Pt", "2c", 0.25, 0.25, 0.6131], ["Ga", "2c", 0.25, 0.25, 0.8673], ["Si", "2b", 0.75, 0.25, 0.5]], "relaxed_in": "r²SCAN", "starting_structure": "a calculated one from the Open Quantum Materials Database"}, "ground_state": {"method": "r²SCAN", "program": "dft", "energy_above_hull_meV_per_atom": 31, "magnetic_order": "none"}, "notes_on_the_results": {"notes": ["The plasma frequency is 5.06 eV in the ab plane and 1.96 along c, with a root mean square of 4.28. On their own k-mesh, these sums have 0.50 states per eV and atom at the Fermi level.", "The resistivity times λ is 10.4 × 10⁻¹⁶ Ω m² in the ab plane and 63.2 along c, with a harmonic mean of 14.4.", "The remaining notes are on the crystal's structure and ground state.", "The crystal lies 31 meV per atom above another structure of this formula, one from OQMD in space group P4/nmm too but with its atoms arranged differently."]}, "run_times": {"this_property": ["r²SCAN single point with band energies (10 atoms, 256 k-points, bands at 50 k-points): 20 s on 4 vCPUs (Intel Xeon).", "r²SCAN single point with band energies, 4 runs (10 atoms, 256 k-points): from 11 s (bands at 126 k-points) to 15 s (bands at 320 k-points) on 16 vCPUs, summing to 51 s.", "BoltzTraP2, band interpolation and Boltzmann transport, 3 runs (10 atoms, 7 bands): from 4 s (50 irreducible k-points) to 9 s (276 irreducible k-points) on 4 vCPUs (Intel Xeon), summing to 17 s.", "Together these used 16 vCPU-minutes."]}}